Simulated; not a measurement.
{"formula": "Cs3SbS3", "space_group": "P2_13", "property": "electronic permittivity and Born charges", "method": {"name": "HSE06 perturbation theory, with the ions held, on the structure from r²SCAN+rVV10", "program": "dft", "known_error": "In our tests of HSE06 on 19 crystals without moments, the electronic permittivity was typically 2% from the measured one, and at worst 35% too low."}, "notes": ["The indices and the reflectance, at normal incidence, hold well below the gap and above the vibrations, and the polarisability is by Clausius and Mossotti's relation.", "Tensors have x along a and y in the plane of a and b, and a Born tensor is that of the atom at its site's listed position, with a row for each direction of the field. An element's sites are numbered in the structure's order.", "The structure's stability wasn't tested in HSE06.", "The values leave out spin–orbit coupling.", "The remaining notes are on the crystal's structure and ground state.", "The gap in r²SCAN+rVV10 is typically 20 to 30% too narrow, by our tests."], "caution": "The crystal's structure or ground state is in some doubt; see the notes after the results.", "structure": {"cell": {"a": 10.214}, "sites": [["Cs", "4a", 0.0595, 0.0595, 0.0595], ["Cs", "4a", 0.5636, 0.5636, 0.5636], ["Cs", "4a", 0.8197, 0.8197, 0.8197], ["Sb", "4a", 0.279, 0.279, 0.279], ["S", "12b", 0.0515, 0.2582, 0.3467]], "relaxed_in": "r²SCAN+rVV10", "starting_structure": "a calculated one from the Materials Project"}, "values": {"electronic_permittivity": 3.51, "refractive_index": 1.87, "principal_refractive_indices": [1.874, 1.874, 1.874], "birefringence": 0.0, "reflectance_below_the_gap": 0.093, "electronic_polarisability_Å3_per_formula_unit": 29.0, "electronic_permittivity_tensor": [[3.51, 0, 0], [0, 3.51, 0], [0, 0, 3.51]], "born_charges_e": [{"site": "Cs1", "mean": 1.24, "tensor": [[1.24, 0.21, 0.11], [0.11, 1.24, 0.21], [0.21, 0.11, 1.24]]}, {"site": "Cs2", "mean": 1.22, "tensor": [[1.22, -0.19, -0.19], [-0.19, 1.22, -0.19], [-0.19, -0.19, 1.22]]}, {"site": "Cs3", "mean": 1.43, "tensor": [[1.43, 0.08, -0.03], [-0.03, 1.43, 0.08], [0.08, -0.03, 1.43]]}, {"site": "Sb", "mean": 1.63, "tensor": [[1.63, -0.51, -0.48], [-0.48, 1.63, -0.51], [-0.51, -0.48, 1.63]]}, {"site": "S", "mean": -1.84, "tensor": [[-2.56, -0.03, 0.27], [0.18, -1.4, -0.07], [0.64, 0.02, -1.56]]}]}, "ground_state": {"method": "r²SCAN+rVV10", "program": "dft", "energy_above_hull_meV_per_atom": 0, "magnetic_order": "none"}, "notes_on_the_results": {"notes": ["The remaining notes are on the crystal's structure and ground state.", "Learned potentials relaxed some other structures of this formula and put them higher, and DFT didn't calculate them, so one may still be lower."]}, "run_times": {"this_property": ["HSE06 single point (28 atoms, 4 k-points): 14 s on 16 vCPUs (AMD EPYC).", "HSE06 DFPT permittivity and Born charges with their ground state (28 atoms, 4 k-points, further k-points of its own for the field's response): 2.1 min on 32 vCPUs (Intel Xeon).", "Together these used 71 vCPU-minutes."]}}